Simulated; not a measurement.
{"formula": "TmAs", "space_group": "Fm-3m", "property": "the band gap in LAK, TASK, mTASK or HLE17, semilocal stand-ins for a hybrid", "method": {"name": "a meta-GGA made for gaps, starting from the crystal as relaxed in r²SCAN", "program": "VASP 6.6.1", "settings": {"functional": "HLE17"}, "run_in": "HLE17", "in_general": "Each meta-GGA is self-consistent on the ground state's structure and magnetic order, without spin–orbit coupling. In our tests against measured gaps, mean errors for s–p semiconductors and wide-gap insulators were: TASK +0.1 and −0.5 eV, mTASK +0.4 and +0.5, LAK −0.2 and −2.4, HLE17 −0.3 and −1.7, and r²SCAN −0.6 and −2.5. All were low for oxides with empty d shells, and TASK averaged −0.7 in oxides and fluorides. VASP gives the levels, and our own scripts find the band edges. Any check in GPAW calls Libxc through a wrapper of our own for LAK and HLE17, and makes some of its PAW files afresh.", "caveats": ["HLE17's authors scaled its exchange and correlation empirically, partly to match semiconductors' measured band gaps, and this crystal may have been among those used.", "Our PAW files hold the 4f electrons of Tm in the core, as those of a trivalent ion, so its 4f moments and levels are left out unless a method treats that shell by name."]}, "values": {"band_gap_in_HLE17_in_eV": 0, "excess_of_the_least_direct_gap_over_the_band_gap_in_HLE17_in_eV": null}, "structure": {"cell": {"a": 5.716}, "sites": [["Tm", "4a", 0, 0, 0], ["As", "4b", 0.5, 0.5, 0.5]], "relaxed_in": "r²SCAN", "starting_structure": "a measured one from the Crystallography Open Database"}, "notes_on_the_results": {"notes": ["Band gap in HLE17, by VASP, on the structure that r²SCAN gave: none, as the valence and conduction bands overlap, by at least 0.50 eV. The valence bands' top is at Γ, and the conduction bands' bottom at X.", "Band gap in r²SCAN itself, by our DFT code in the ground state: none, so it is a metal."]}, "run_times": {"this_calculation": ["VASP, HLE17 ground state and band-edge search (2 atoms, 8×8×8 k-mesh): 43 s on 16 vCPUs (Intel Xeon)."]}}